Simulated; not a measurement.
{"formula": "WRh4Ir2", "space_group": "C2/m", "property": "electric field gradients and quadrupole couplings", "method": {"name": "r²SCAN", "program": "dft", "known_error": "These runs use's own PAW data, which differ from the ground state's."}, "notes": ["The gradients are for atoms at rest. Vzz is the tensor's principal value of largest size. A coupling is the size of eQVzz/h, for the isotope's tabulated quadrupole moment Q (Stone, IAEA, INDC(NDS)-0833, 2021). A site's number counts its element's sites in the structure's order.", "Spin–orbit coupling is left out, which can move the gradients at and beside W and Ir. In our tests it moved some heavy elements' by next to nothing, and Bi's in Bi₂Se₃ by over half.", "We haven't compared a gradient at W with measurement, so the known error doesn't cover it."], "caution": "Some of these results are doubtful; see the notes after them.", "structure": {"cell": {"a": 8.557, "b": 3.844, "c": 6.076, "beta": 98.35}, "sites": [["W", "2a", 0, 0, 0], ["Rh", "4i", 0.1441, 0, 0.4217], ["Rh", "4i", 0.4326, 0, 0.283], ["Ir", "4i", 0.2875, 0, 0.8589]], "relaxed_in": "r²SCAN", "starting_structure": "a calculated one from the Alexandria database"}, "values": {"sites": {"W": {"Vzz_1e21_V_per_m2": 4.44, "asymmetry": 0.51}, "Rh1": {"Vzz_1e21_V_per_m2": 1.37, "asymmetry": 0.75}, "Rh2": {"Vzz_1e21_V_per_m2": 0.78, "asymmetry": 0.7}, "Ir": {"Vzz_1e21_V_per_m2": 4.88, "asymmetry": 0.42, "Vzz_axis": "towards a neighbouring Rh", "isotope": "191Ir", "quadrupole_coupling_size_MHz": 96.3, "highest_NQR_line_MHz": 49.5}}}, "ground_state": {"method": "r²SCAN", "program": "dft", "energy_above_hull_meV_per_atom": 36, "magnetic_order": "none"}, "notes_on_the_results": {"notes": ["By Löwdin's projections in the DFT code, Ir's d orbitals hold 7.85 electrons, and dxy + dx²−y² − (dxz + dyz)/2 − dz² is −0.02, with z along the axis of Vzz. These counts move charge from anions to cations, so they compare only between sites with like neighbours, and to about 0.03 electron. A positive imbalance makes Vzz more positive, but uneven p orbitals, which aren't counted, often outweigh it.", "The gradient at Ir is less sure than the known error says.", "At W, Rh1 and Rh2, a coarser mesh of k-points may change the gradient by up to a quarter, or by 0.04 × 10²¹ V/m² where it is small."]}, "run_times": {"this_property": ["r²SCAN single point with electric field gradients (7 atoms, 4,200 k-points): 53 s on 16 vCPUs (Intel Xeon).", "r²SCAN single point with electric field gradients on a coarser k-mesh as a check (7 atoms, 1,944 k-points): 2.1 min on 4 vCPUs (Intel Xeon).", "r²SCAN single point (7 atoms, 972 k-points): 8 s on 16 vCPUs (AMD EPYC).", "Together these used 25 vCPU-minutes."]}}